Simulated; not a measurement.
{"formula": "K2Ca6Si4O15", "space_group": "P2/c", "property": "point defect", "of": {"defect": "P on Si's site", "site": ["Si", "4g", 0.2673, 0.2492, 0.9341]}, "method": {"name": "HSE06 supercell at one k-point, with the atoms held where r²SCAN left them after a search in PBEsol, and corrected for its size", "program": "VASP 6.6.1, with our DFT code for the band gap and the permittivities, and pydefect 0.10.1 for the correction"}, "notes": ["Charges from +1 to −1 were calculated, in a supercell of 108 atoms whose images lie 9.2 Å apart. There, at one mean-value k-point, away from Γ, VASP relaxed twelve defect structures with PBEsol, and then, with r²SCAN, the best at each charge that the defect held. A relaxation stops, often at its first step in the second functional, once it is predicted to gain under 4 meV more in the first or 8 meV in the second, and that gain is counted. One that runs out of steps may have up to 50 meV left. The size correction (after Kumagai and Oba) uses a static permittivity of 8.8 to 10.5 by axis. Of two sites it is on the one that is lowest at a charge of +1, by 0.54 eV in PBEsol. Its other charges were started only there, and on another site its levels may differ.", "Only the nearest neighbours are listed, so longer bonds may be left out.", "The remaining notes are on the crystal's structure and ground state.", "The gap in r²SCAN is typically 20 to 30% too narrow, by our tests."], "caution": "Some of these results are doubtful; see the notes after them.", "values": {"host_band_gap_eV": 6.66, "stable_charges": null, "transition_levels": [{"charges": "+1/-1", "above_valence_band_eV": null, "below_conduction_band_eV": null}]}, "structure": {"cell": {"a": 7.381, "b": 5.544, "c": 17.156, "beta": 90.33}, "sites": [["K", "4g", 0.0265, 0.2474, 0.417], ["Ca", "2e", 0, 0.7034, 0.25], ["Ca", "2f", 0.5, 0.6505, 0.25], ["Ca", "4g", 0.2455, 0.261, 0.5909], ["Ca", "4g", 0.4898, 0.2342, 0.4194], ["Si", "4g", 0.2241, 0.2114, 0.2369], ["Si", "4g", 0.2673, 0.2492, 0.9341], ["O", "2e", 0, 0.2574, 0.25], ["O", "4g", 0.0726, 0.252, 0.8876], ["O", "4g", 0.2464, 0.072, 0.7156], ["O", "4g", 0.2751, 0.0256, 0.9979], ["O", "4g", 0.2732, 0.3903, 0.1646], ["O", "4g", 0.2935, 0.4937, 0.9867], ["O", "4g", 0.3224, 0.3141, 0.3129], ["O", "4g", 0.4473, 0.2075, 0.8806]], "relaxed_in": "r²SCAN", "starting_structure": "a calculated one from the Open Quantum Materials Database"}, "ground_state": {"method": "r²SCAN", "program": "our DFT code", "energy_above_hull_meV_per_atom": 0, "magnetic_order": "none"}, "notes_on_the_results": {"notes": ["VASP then ran HSE06 on three of the defect's structures and on the perfect cell, with the atoms held. Those are the states that were stable in r²SCAN or might become so, and the hybrid hasn't tested any other charge. The valence-band top is the perfect cell's highest level, moved by r²SCAN's step from its k-point to the true top, and the gap of 6.7 eV is HSE06's by our DFT code.", "As the Fermi level rises through the gap, the defect's charge seems to go from +1 to −1. (+1/−1) isn't settled: at a charge of 0, the study in r²SCAN, with self-interaction taken out, traps its electron, and the hybrid binds it less than that study does, and by under 0.6 eV if at all, on a structure from that study. Whatever that state's energy, the charges +1 and −1 cross 6.03 eV above the valence-band top and 0.63 eV below the conduction-band bottom, so the donor level is at least that deep. The charge of −1 may not be stable at all, since the state at a charge of 0 may lie lower.", "Counting from the valence-band top, the study from r²SCAN's energies, in the same gap, has (+1/0) at 5.69 eV; (0/−1) unsettled at 6.22 eV. That study's energy at a charge of 0 isn't plain r²SCAN's, whose self-interaction tends to spread a carrier. The trapped electron's energy is taken from its orbital, as calculated in the same structure without that carrier. Not all of that study's levels are settled.", "At a charge of +1, it has 4 O at 1.55 Å, where Si had 4 O at 1.64 Å. At a charge of −1, it has 4 O at 1.67 to 1.79 Å, where Si had 4 O at 1.64 Å, and one O atom has moved 0.8 Å off its site.", "With self-interaction taken out, the study in r²SCAN traps an electron 0.97 eV from the conduction-band bottom, at a charge of 0. Methods can differ by half an eV or more on such a carrier, even on one structure.", "These further numbers aren't settled. A state at a charge of 0 isn't counted, since a carrier is bound less than in r²SCAN with its self-interaction taken out. If it is counted, then by HSE06's own states, at +1, 0 and −1, (+1/0) lies 0.13 eV inside the conduction band.", "HSE06 often makes so wide a gap too narrow, by a few tenths of an eV or, in the widest, by over 2 eV, so levels may lie further from one edge or both than is given, and one just inside the true gap may be missed."], "on_the_method": {"known_error": "Twenty donors' levels were 0.13 eV from measured ones on average, but the eight deeper than 0.1 eV were 0.3 off and the worst 1.2."}}, "run_times": {"this_property": ["Our DFT code, r²SCAN single point (54 atoms, 12 k-points): 25 s on 4 vCPUs (AMD EPYC).", "Our DFT code, HSE06 single point with band energies (54 atoms, 8 k-points, bands at 3 k-points): 7.2 min on 16 vCPUs (AMD EPYC).", "Our DFT code, r²SCAN single point with band energies (54 atoms, 24 k-points, bands at 4 k-points): 17 s on 16 vCPUs (AMD EPYC).", "Our DFT code, r²SCAN DFPT Γ-point phonons, permittivity and Born charges with their ground state (54 atoms, 12 k-points, further k-points of its own for the field's response): 3.1 min on 16 vCPUs (AMD EPYC).", "pydefect, finite-size charge corrections, 21 runs: 2 to 7 s each on 4 vCPUs, summing to 82 s.", "Its runs, timed or not, include those on the perfect crystal, and the semilocal search for the defect's structures."]}}